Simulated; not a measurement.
{"formula": "Ag4Au4Sb", "space_group": "I4/mmm", "property": "electric field gradients and quadrupole couplings", "method": {"name": "r²SCAN", "program": "dft", "known_error": "These runs use's own PAW data, which differ from the ground state's."}, "notes": ["The gradients are for atoms at rest. Vzz is the tensor's principal value of largest size. A coupling is the size of eQVzz/h, for the isotope's tabulated quadrupole moment Q (Stone, IAEA, INDC(NDS)-0833, 2021).", "Spin–orbit coupling is left out, which can move the gradients at and beside Au and Sb. In our tests it moved some heavy elements' by next to nothing, and Bi's in Bi₂Se₃ by over half."], "caution": "Some of these results are doubtful; see the notes after them.", "values": {"sites": {"Ag": {"Vzz_1e21_V_per_m2": 1.57, "asymmetry": 0.64}, "Au": {"Vzz_1e21_V_per_m2": -2.7, "asymmetry": 0.37, "Vzz_axis": "along c", "isotope": "197Au", "quadrupole_coupling_size_MHz": 35.8, "highest_NQR_line_MHz": 18.3}, "Sb": {"Vzz_1e21_V_per_m2": -14.0, "asymmetry": 0.0, "isotope": "121Sb", "quadrupole_coupling_size_MHz": 183, "highest_NQR_line_MHz": 55.0}}}, "structure": {"cell": {"a": 8.724, "c": 4.312}, "sites": [["Ag", "8h", 0.3297, 0.3297, 0], ["Au", "8i", 0.3357, 0, 0], ["Sb", "2a", 0, 0, 0]], "relaxed_in": "r²SCAN", "starting_structure": "a calculated one from the Alexandria database"}, "ground_state": {"method": "r²SCAN", "program": "dft", "energy_above_hull_meV_per_atom": 62, "magnetic_order": "none"}, "notes_on_the_results": {"notes": ["At Au, a coarser mesh of k-points changes the gradient by 8%.", "By Löwdin's projections in the DFT code, Au's d orbitals hold 9.78 electrons, and dxy + dx²−y² − (dxz + dyz)/2 − dz² is −0.02, with z along the axis of Vzz. These counts move charge from anions to cations, so they compare only between sites with like neighbours, and to about 0.03 electron. A positive imbalance makes Vzz more positive, but uneven p orbitals, which aren't counted, often outweigh it.", "The gradient at Au is less sure than the known error says. Those of linear gold(I) were 11 to 38% too small, and those of square-planar gold(III) up to 1.9 mm/s off, most of all where the measured one is near zero.", "At Ag and Sb, a coarser mesh of k-points may change the gradient by up to a quarter, or by 0.04 × 10²¹ V/m² where it is small."]}, "run_times": {"this_property": ["r²SCAN single point with electric field gradients (9 atoms, 2,560 k-points): 98 s on 4 vCPUs (Intel Xeon).", "r²SCAN single point with electric field gradients on a coarser k-mesh as a check (9 atoms, 1,215 k-points): 78 s on 4 vCPUs (Intel Xeon).", "r²SCAN single point (9 atoms, 648 k-points): 31 s on 4 vCPUs (AMD EPYC).", "Together these used 14 vCPU-minutes."]}}